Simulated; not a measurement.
{"formula": "SrIn2Se4", "space_group": "I422", "property": "band gap", "method": {"name": "HSE06, without phonons or spin–orbit coupling, but for the values that name the coupling", "program": "dft", "known_error": "In our tests on 150 semiconductors to which it gave 1 to 4 eV, HSE06 missed the measured gap by 0.3 eV on average, and was up to about 1 eV too narrow in ionic ones."}, "notes": ["HSE06's band edges were sought on its k-mesh, at points where the ground state's bands lie at or near their edges, and where its own levels pointed to a narrower gap. So a place that symmetry doesn't fix is usually taken from those bands, and is only rough.", "Coordinates of k are in the reciprocal axes of the conventional cell."], "caution": "The crystal's structure or ground state is in some doubt; see the notes after the results.", "structure": {"cell": {"a": 7.781, "c": 6.678}, "sites": [["Sr", "2a", 0, 0, 0], ["In", "4c", 0, 0.5, 0], ["Se", "8j", 0.1817, 0.6817, 0.25]], "relaxed_in": "r²SCAN+rVV10", "starting_structure": "a calculated one from the Alexandria database"}, "values": {"band_gap_eV": 2.63, "gap_type": "indirect", "valence_top_at": "near k = (0.21, 0.21, 0)", "conduction_bottom_at": "Γ", "least_direct_gap_eV": 2.7, "least_direct_gap_at": "Γ", "band_gap_with_spin_orbit_eV": 2.58}, "ground_state": {"method": "r²SCAN+rVV10", "program": "dft", "energy_above_hull_meV_per_atom": 43, "band_gap_eV": 2.22, "magnetic_order": "none"}, "notes_on_the_results": {"notes": ["At their nearest, the two edges' k-points lie 0.24 Å⁻¹ apart.", "The gap with spin–orbit coupling is HSE06's, less the 0.05 eV that the coupling takes from the gap in r²SCAN on this structure.", "The remaining notes are on the crystal's structure and ground state.", "The crystal lies 43 meV per atom above another structure of this formula, one from the Materials Project in space group Fddd."]}, "run_times": {"this_property": ["HSE06 single point with band energies (7 atoms, 45 k-points, bands at 7 k-points): 18 s on 16 vCPUs (AMD EPYC).", "r²SCAN single point, 2 runs (7 atoms): 7 s (45 k-points) and 10 s (192 k-points) on 4 vCPUs (Intel Xeon).", "r²SCAN single point with band energies, 2 runs (7 atoms, 45 k-points): 8 s (bands at 24 k-points) and 9 s (bands at 36 k-points) on 4 vCPUs (Intel Xeon).", "r²SCAN+SOC single point with band energies (7 atoms, 45 k-points, with a search for the band edges over many further k-points): 27 s on 16 vCPUs (AMD EPYC).", "Together these used 14 vCPU-minutes.", "Of these, the runs added for a study of the band edges with spin–orbit coupling (methods run: r²SCAN, r²SCAN+SOC) used 9.5 vCPU-minutes.", "A calculation may also rest on runs that weren't added for it."]}}